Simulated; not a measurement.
{"formula": "Ca3Fe2Si3O12", "space_group": "Ia-3d", "property": "relaxed structure and formation energy", "method": {"name": "r²SCAN+U (U = 2.5 eV on Fe)", "program": "dft", "known_error": "On oxides and halides with a U in our tests, it missed measured formation enthalpies by 0.03 eV per atom and volumes by 1% on average. Its competing phases and elements may have used one too. Put on one zero, their energies agreed within 0.13 meV per atom in nine of ten, but about one magnetic run in fifty ended in another state."}, "notes": ["A learned potential took the relaxation's first steps, and DFT finished it. No distortion of lower symmetry was looked for, except any that an order of spins or orbitals brings, so the crystal may be unstable against one.", "The hull is built from a list of measured and predicted phases of these elements, in the same method. Most of those were relaxed by a learned potential and then loosely by DFT, which in a few left the potential's cell as it was.", "The energies of the metals with a U, and of O₂, F₂ and Cl₂, each have a shift that is fitted to measured formation enthalpies.", "The formation energy is relative to fcc Ca, Fe's fitted energy, diamond Si and O₂'s fitted energy.", "Our list of phases has no other structure of this formula, so none was compared.", "Its gap is called direct or indirect in the zone of the magnetic cell, which is twice as large as the crystal's primitive cell and folds its bands.", "In our tests on oxides, the gap in r²SCAN with a U missed measured ones by 0.5 eV on average, and was about as often too wide as too narrow.", "r²SCAN+U can choose the wrong magnetic order, or give one to a crystal that really has none."], "values": {"formation_energy_eV_per_atom": -2.969, "energy_above_hull_meV_per_atom": 0, "band_gap_eV": 2.85, "gap_is_direct": false, "least_direct_gap_eV": 2.88, "density_g_per_cm3": 3.84, "volume_Å3_per_atom": 10.99, "magnetic_order": "antiferromagnetic", "kind_of_order_is_decided_in_this_method": true, "net_moment_μB_per_formula_unit": 0.0, "dimensions_of_bonding": 3, "is_polar": false, "nearest_neighbours_Å": {"Si–O": 1.65, "Fe–O": 2.03, "Ca–O": 2.36}, "neighbours": {"Ca": "8 O (4 at 2.36 and 4 at 2.50 Å)", "Fe": "6 O at 2.03 Å [FeO₆ octahedron]", "Si": "4 O at 1.65 Å [SiO₄ tetrahedron, angles 102 to 113°]", "O": "1 Si at 1.65 Å, 1 Fe at 2.03 Å (Si–O–Fe 133°) and 2 Ca at 2.36 and 2.50 Å"}, "shortest_distances_of_other_pairs_Å": {"Ca–Si": 3.02, "Ca–Fe": 3.37, "Fe–Si": 3.37, "Ca–Ca": 3.7, "Si–Si": 3.7}, "lowest_mixture_of_other_formulas": [{"formula": "CaSiO3", "space_group": "P-1", "share_of_atoms": 0.75, "formation_energy_eV_per_atom": -3.365, "structure_is_from": "the Materials Project"}, {"formula": "Fe2O3", "space_group": "R-3c", "share_of_atoms": 0.25, "formation_energy_eV_per_atom": -1.703, "structure_is_from": "the Materials Project"}], "energy_above_that_mixture_meV_per_atom": -19}, "measured": ["Measured at an unlisted temperature: a = 12.064 Å (Pilati et al., Acta Crystallographica B, 1996; COD 2101484). The relaxed volume is 0.2% larger. In the measured cell, the relaxed fractional coordinates put every atom within 0.01 Å of its measured place.", "The measured Debye temperature is 721 K, from the elastic constants, on a single crystal (assessed by Robie, USGS Open-File Report 88-663, 1988).", "The measured heat capacity is 17.59 J/(K·mol of atoms), at 298 K (assessed by Robie and Hemingway, U.S. Geological Survey Bulletin 2131, 1995).", "The measured linear thermal expansion is 6.87 × 10⁻⁶/K, at room temperature (quoted by Jiang et al., Journal of Physics: Condensed Matter, 2004).", "The measured refractive index is 1.887, for white light, by immersion in oils, on a powder (Swanson et al., NBS Circular 539, 1960).", "Measured: density 3.84 g/cm³ (andradite garnet).", "Measured: density 3.86 g/cm³ (andradite garnet).", "Measured: density 3.8 g/cm³ (andradite, specific gravity).", "Measured: formation enthalpy -5771 kJ/mol (andradite, 298.15 K).", "Measured: formation enthalpy -5761.6 kJ/mol (andradite, 298 K).", "Measured: formation enthalpy -5769.1 kJ/mol (andradite, 298 K).", "Measured: volume 10.95 Å³/atom (200 K, diffraction).", "Measured: volume 10.96 Å³/atom (diffraction)."], "structure": {"cell": {"a": 12.071}, "sites": [["Ca", "24c", 0.125, 0, 0.25], ["Fe", "16a", 0, 0, 0], ["Si", "24d", 0.375, 0, 0.25], ["O", "96h", 0.0395, 0.049, 0.6558]], "relaxed_in": "r²SCAN+U (U = 2.5 eV on Fe)", "before_relaxation": {"source": "a measured one from the Crystallography Open Database", "space_group": "Ia-3d", "cell": {"a": 12.064}, "sites": [["Ca", "24c", 0.125, 0, 0.25], ["Fe", "16a", 0, 0, 0], ["Si", "24d", 0.375, 0, 0.25], ["O", "96h", 0.0393, 0.0486, 0.6554]]}}, "notes_on_the_results": {"notes": ["Through its 8 O, Ca shares edges with 4 Ca, 4 Fe and 2 Si, and corners with 4 Si. Through its 6 O, Fe shares edges with 6 Ca, and corners with 6 Si. Through its 4 O, Si shares edges with 2 Ca, and corners with 4 Ca and 4 Fe.", "The relaxed crystal is itself among the listed phases, one from the Materials Project, and the Materials Project or the COD lists a sample in its space group.", "Occupations of the d shells' natural orbitals, out of 1 for each spin, with U = 2.5 eV on Fe: Fe, majority 1.00 × 3, 0.99 × 2 and minority 0.24 × 2, 0.09 × 2, 0.07."]}, "run_times": {"relaxation_and_ground_state": ["The learned potential PET-OMat, first guess at the structure, which DFT may not use (80 atoms): 8 s on 4 vCPUs (Intel Xeon).", "r²SCAN+U single point, 21 runs (spin-polarised): from 11 s (80 atoms, 2×2×2 k-mesh, light settings) to 13 min (80 atoms, 4×4×4 k-mesh) on 16 vCPUs, summing to 25 min.", "r²SCAN+U relaxation (80 atoms, 3×3×3 k-mesh, spin-polarised, 4 steps): 56 s on 16 vCPUs (AMD EPYC).", "r²SCAN+U single point (80 atoms, 2×2×2 k-mesh, light settings): 22 s on 4 vCPUs (AMD EPYC).", "r²SCAN+U single point with band energies, 2 runs (160 atoms, 32 k-points, spin-polarised): 2.4 min (bands at 6 k-points) and 2.5 min (bands at 4 k-points) on 16 vCPUs (AMD EPYC).", "Together these used 8.3 vCPU-hours."]}}